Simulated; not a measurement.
{"formula": "Na3Nd(BO3)2", "space_group": "P2_1/c", "property": "band gap under pressure", "method": {"name": "r²SCAN, from cells of slightly less and more volume with the shape and atoms relaxed, at 0 K", "program": "our DFT code", "known_error": "In our tests of r²SCAN on nine mostly stiff crystals without moments, the gap's dE/d ln V was on average 1.0 eV from the measured one and its dE/dP 7 meV per GPa, though a soft crystal's error per GPa can be many times that; none of those tests used our PAW files with 4f in the core."}, "notes": ["With 4f held in the core, the band edges are those of the other electrons, and the real crystal may have a 4f level between them.", "The remaining notes are on the crystal's structure and ground state.", "Nd is calculated as trivalent, with its 4f electrons held in the core, so their moment and levels are left out. Its PAW file is pslibrary's, regenerated with an added f projector that was set by agreement with VASP.", "The gap in r²SCAN is usually too narrow, but the 4f levels that are left out, above all Pr's and Tb's, can really lie inside a wide gap, and make the real one narrower still."], "values": {"gap_slope_with_pressure_meV_per_GPa": 83.5, "gap_slope_with_log_volume_eV": -5.52, "least_direct_gap_slope_with_log_volume_eV": -5.52, "hydrostatic_bulk_modulus_GPa": 66.1}, "structure": {"cell": {"a": 6.624, "b": 8.756, "c": 12.047, "beta": 122.68}, "sites": [["Na", "4e", 0.0799, 0.1843, 0.1051], ["Na", "4e", 0.0811, 0.06, 0.3894], ["Na", "4e", 0.3236, 0.7323, 0.8427], ["Nd", "4e", 0.4868, 0.6157, 0.6442], ["B", "4e", 0.0826, 0.1012, 0.8618], ["B", "4e", 0.3651, 0.5672, 0.1237], ["O", "4e", 0.1129, 0.6028, 0.6286], ["O", "4e", 0.1229, 0.2169, 0.7982], ["O", "4e", 0.2468, 0.5197, 0.4118], ["O", "4e", 0.2895, 0.081, 0.6158], ["O", "4e", 0.3123, 0.6513, 0.015], ["O", "4e", 0.4913, 0.6358, 0.2477]], "relaxed_in": "r²SCAN", "starting_structure": "a measured one from the Crystallography Open Database"}, "ground_state": {"method": "r²SCAN", "program": "our DFT code", "energy_above_hull_meV_per_atom": 0, "band_gap_eV": 4.55, "magnetic_order_without_4f_moments": "none"}, "notes_on_the_results": {"notes": ["With 2% less and more volume (steps of 0.02 in ln V), and the shape and atoms relaxed, the pressure changes by +1.41 and −1.24 GPa, which is a bulk modulus of 66.1 GPa. Each 1% of volume changes a by 0.25%, b by 0.39% and c by 0.19%, and the angles too.", "The r²SCAN gap changes by +115 meV when squeezed and by −106 meV when stretched, so dE/d ln V is −5.52 eV and dE/dP is 83.5 meV per GPa.", "The gap stays direct, so the least direct gap has nearly the same slope."]}, "run_times": {"this_property": ["Our DFT code, r²SCAN relaxation in a fixed cell, 9 runs (48 atoms, 72 k-points): from 30 s (4 steps) to 2.5 min (6 steps) on 16 vCPUs, summing to 10 min.", "Our DFT code, r²SCAN single point with band energies, 3 runs (48 atoms, bands at 38 k-points): from 15 s (24 k-points) to 18 s (16 k-points) on 16 vCPUs (AMD EPYC), summing to 49 s.", "Together these used 2.9 vCPU-hours."]}}